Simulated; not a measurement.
{"step": "BHOC(CH3)(CHC(CH3)(O))* → BOC(CH3)(CHC(CH3)(O))* + H*", "face": "Ni(111)", "about": "Part of a network of reactions for the thermal atomic layer deposition of Ni on itself. The slab was cut from the crystal at rev-vdW-DF2's lattice (a = 3.497 Å), and is 6.1 Å thick, with its lowest 50% of atoms held. It's a magnet in rev-vdW-DF2, with up to 0.7 μB on an atom, and the learned potentials that proposed its structures take no spin. In rev-vdW-DF2's tests of this slab with Cl, CO and an adatom, a finer k-mesh than the energies' moved an energy of adsorption by up to 0.01 eV (0.8%), a wider cell (where the site was the same) by 0.007 eV (0.4%), and more held layers by 0.01 eV (0.6%), where the percentages are of those energies' mean size. r²SCAN+rVV10 makes the clean slab a stronger magnet than rev-vdW-DF2 does (0.81 μB an atom against 0.65), and can stand apart on it: counted from CH₄ and H₂, it puts a C atom 0.48 eV higher, against at most 0.13 on the pure metals without spin.", "method": "Plane-wave PAW DFT in our DFT code. rev-vdW-DF2 made the structures and vibrations, from starts that learned potentials proposed, and r²SCAN+rVV10, optB88-vdW and RPBE are single points on those structures. optB88-vdW is close kin to rev-vdW-DF2, so their agreement shows little, and RPBE has no dispersion, so it binds large fragments too weakly. A star marks what is adsorbed. Each fragment is alone in its cell on a clean face, where a film that grows is crowded and rough. Energies are electronic, with no zero-point energy unless they say so. The slab is Ni64, with its lowest 32 atoms held, in a cell of 0.85 nm² by 22.5 Å, with a dipole correction. Its k-mesh is 2×2 shifted for structures and 3×3 shifted for energies, which are extrapolated from a Gaussian smearing of 0.2 eV. Each energy had a search for lower electronic states. rev-vdW-DF2's also tested for a magnet, and the other methods have spin only where it found one. Wavenumbers are with the slab held still, so by the reduced mass the stretch of a bond to one of its atoms is too low, by up to about half where that atom is much the lighter. Reactants and products are each at their lowest found, and apart, from runs that aren't among those timed here. Atoms count as bonded within 1.22 times the sum of their covalent radii plus 0.1 Å, and hollows of different stacking aren't told apart.", "search": "The learned potential PET-MAD began 18 scans and 40 guesses with the bonds half made, and refined the lowest, which it also tried at 24 other places. Another learned potential climbed from 32 copies of the lowest tops. DFT tried 2 of the lowest paths, and a lower one may exist. Moves between sites and conformers are taken to be faster than the step. One calculator jumped between all these structures, which is the likely cause of any warning on its trajectory's energy.", "known_errors": ["Against 15 barriers of small molecules on Ru, Rh, Ir and NiAl, derived from measurements (three are those of functionals that match molecular beams, one of them RPBE), the mean absolute error was 0.41 eV (46% of the mean size) in rev-vdW-DF2, 0.50 (55%) in r²SCAN+rVV10, 0.35 (39%) in optB88-vdW and 0.16 (18%) in RPBE. On average rev-vdW-DF2 put the 7 from the gas 0.56 eV (77%) too low, the 5 splittings on the surface 0.29 eV (31%) too low and the 3 recombinations 0.28 eV (22%) too high. In rev-vdW-DF2, 29 differences between them of over 0.2 eV (0.87 on average) were 58% off, and 86% had the right sign. So rev-vdW-DF2 missed our pass mark (0.2 eV and 25%, with differences under 50% off and 85% right in sign). RPBE met it. Trends between faces are barely tested. No measured case had a halogen, a precursor or a large ligand, or was on Mo or a silicide.", "A random 162 steps were searched again on PET-MAD alone, about three times as hard and from another seed. In rev-vdW-DF2 its top was over 0.1 eV lower (about 14% of a typical barrier) in 24, and that much higher in 11. Only 10 of the lower ones were converged saddles that lead to the products, and those were at most 0.5 eV lower.", "As a test of the program alone, VASP made r²SCAN+rVV10 single points on the same structures for 1099 steps of smaller fragments without spin. Its barriers differed from our DFT code's by a mean 0.004 eV (0.6% of their mean size), and by at most 0.03."], "outcome": "The top is a saddle that was converged on DFT's forces, with a negative curvature along its mode. DFT relaxations from its two sides gave the structures before and after it. Those could stop at 0.05 eV/Å, so either may be a shelf and no true minimum.", "top_above_the_reactants_eV": {"rev-vdW-DF2": 0.25, "r²SCAN+rVV10": 0.3, "optB88-vdW": 0.26, "RPBE": 0.26, "range": "0.05 eV, 19% of their mean size (0.05 eV without RPBE)"}, "reaction_energy_eV": {"rev-vdW-DF2": -0.13, "r²SCAN+rVV10": -0.03, "optB88-vdW": -0.11, "RPBE": -0.11, "range": "0.10 eV, of values near zero (0.10 eV without RPBE)", "signs": "too near zero to tell"}, "rates": {"about": "By transition-state theory, at kT/h over the highest in free energy of the top and the two sides, with no tunnelling, diffusion or count of equivalent paths. Where two fragments meet, a constant is per site, and is to be multiplied by both coverages. The adsorbate's atoms vibrate harmonically on a rigid slab, with imaginary modes and those under 50 cm⁻¹ raised to that, which understates the entropy of what is loosely bound.", "°C": [200, 300, 400], "forward": {"rev-vdW-DF2_zero_point_change_to_the_top_eV": -0.09, "rev-vdW-DF2_prefactor_over_the_top_at_300_°C_per_s": "3.7e+13", "log10_rate_constant_per_s": {"rev-vdW-DF2": [11.8, 12.2, 12.5], "r²SCAN+rVV10": [11.3, 11.8, 12.1], "optB88-vdW": [11.6, 12.1, 12.4], "RPBE": [11.6, 12.1, 12.4], "range": [0.5, 0.4, 0.4], "range_without_RPBE": [0.5, 0.4, 0.4]}}, "backward": {"rev-vdW-DF2_zero_point_change_to_the_top_eV": -0.05, "rev-vdW-DF2_prefactor_over_the_top_at_300_°C_per_s": "3.6e+13", "log10_rate_constant_per_s": {"rev-vdW-DF2": [10.0, 10.7, 11.2], "r²SCAN+rVV10": [10.5, 11.1, 11.6], "optB88-vdW": [10.0, 10.7, 11.2], "RPBE": [10.1, 10.7, 11.2], "range": [0.5, 0.4, 0.4], "range_without_RPBE": [0.5, 0.4, 0.4]}}}, "in_rev-vdW-DF2": {"apart": {"BHOC(CH3)(CHC(CH3)(O))*": "B to 3 Ni; H to 1 Ni; C to 1 Ni (×2); C to 2 Ni; O to 2 Ni", "BOC(CH3)(CHC(CH3)(O))*": "B to 3 Ni; C to 1 Ni (×2); C to 2 Ni; O to 2 Ni", "H*": "H to 3 Ni"}, "along_the_path": {"before": {"eV_against_the_top_on_the_structures_mesh": -0.26, "parting_B1–H2_Å": 1.34, "bonded": "B to 3 Ni; H to 1 Ni; C to 1 Ni (×2); C to 2 Ni; O to 2 Ni"}, "top": {"eV_against_the_top_on_the_structures_mesh": 0.0, "parting_B1–H2_Å": 2.02, "bonded": "B to 3 Ni; H to 1 Ni; C to 1 Ni (×3); O to 2 Ni"}, "after": {"eV_against_the_top_on_the_structures_mesh": -0.42, "parting_B1–H2_Å": 3.09, "bonded": "B to 3 Ni; H to 3 Ni; C to 1 Ni (×2); C to 2 Ni; O to 2 Ni"}}, "at_the_top": {"bonds_to_the_slab_Å": {"B1–Ni(s)": [1.93, 1.94, 2.02], "H2–Ni(s)": [1.49], "C4–Ni(s)": [2.04], "C9–Ni(s)": [2.15], "C11–Ni(s)": [2.0], "O16–Ni(s)": [1.97, 2.08]}, "own_bonds_Å": {"B1–O3": 1.36, "O3–C4": 1.44, "C4–C5": 1.5, "C4–C9": 1.44, "C9–C11": 1.46, "C11–C12": 1.51, "C11–O16": 1.35}, "bader_charge_e": -0.48, "bader_charges_e": {"B1": 0.93, "O3": -1.29, "C4": 0.36, "C5": 0.04, "C9": -0.11, "C11": 0.52, "C12": 0.02, "O16": -1.02}, "work_function_eV": {"clean": 5.33, "with_it": 4.35}, "d_band_centre_of_the_bonded_atoms_when_clean_eV": -1.46, "moment_of_the_cell_μB": {"clean": 41.45, "with_it": 39.11}, "largest_move_of_a_slab_atom_Å": 0.29, "wavenumbers_cm-1": "556i 80 96 116 136 168 177 209 221 236 260 304 309 340 361 407 429 465 476 535 612 749 826 864 930 980 990 998 1056 1150 1190 1225 1255 1341 1349 1379 1403 1406 1415 1426 1866 2905 2910 2964 2981 3018 3023 3029", "structure_Å": "B1 0.00 0.00 1.33; H2 1.83 -0.82 1.57; O3 -0.61 0.38 2.49; C4 -1.83 1.09 2.24; C5 -2.94 0.48 3.05; H6 -3.09 -0.58 2.77; H7 -2.67 0.51 4.12; H8 -3.89 1.02 2.89; C9 -1.77 2.51 2.07; H10 -2.65 3.05 2.45; C11 -0.57 3.34 1.97; C12 -0.45 4.53 2.89; H13 -0.15 4.19 3.89; H14 0.33 5.22 2.52; H15 -1.40 5.07 2.96; O16 0.59 2.75 1.62; Ni(s) -1.13 -0.72 -0.08; Ni(s) 0.23 1.50 -0.01; Ni(s) 1.38 -0.68 0.17; Ni(s) -2.29 1.44 0.28; Ni(s) -1.14 3.66 0.09; Ni(s) 1.42 3.64 0.07"}}, "run_times": ["a search for a fragment's poses with the learned potential PET-MAD (80 atoms): 690 s on 16 vCPUs (Intel Xeon).", "a search for a step's saddles with the learned potential PET-MAD (80 atoms): 1,109 s on 16 vCPUs (Intel Xeon).", "rev-vdW-DF2 search for a saddle and its ends in our DFT code, with the learned potential PET-MAD choosing the steps (80 atoms): 1,951 s on 16 vCPUs (Intel Xeon).", "rev-vdW-DF2 relaxation of a slab in our DFT code (64 atoms): 78 s on 16 vCPUs (AMD EPYC).", "rev-vdW-DF2 single point on a slab in our DFT code, with a search for lower electronic states, 3 runs (64 to 80 atoms): 145 to 611 s each on 16 vCPUs (AMD EPYC, Intel Xeon).", "r²SCAN+rVV10 single point on a slab in our DFT code, with a search for lower electronic states, 2 runs (64 to 80 atoms): 503 to 550 s each on 16 vCPUs (AMD EPYC, Intel Xeon).", "optB88-vdW single point on a slab in our DFT code, with a search for lower electronic states, 2 runs (64 to 80 atoms): 127 to 158 s each on 16 vCPUs (AMD EPYC).", "RPBE single point on a slab in our DFT code, with a search for lower electronic states, 2 runs (64 to 80 atoms): 108 to 316 s each on 16 vCPUs (AMD EPYC, Intel Xeon).", "searches for saddles and their ends with a learned potential, and not DFT (80 atoms): 21 s on one shared H100.", "rev-vdW-DF2 force constants of an adsorbate by finite differences in our DFT code, 3 runs (80 atoms): 640 to 1,517 s each on 16 vCPUs (AMD EPYC, Intel Xeon)."]}